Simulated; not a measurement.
{"material": "amorphous SiO₂/largely crystalline HfO₂ with an oxide layer of 75% Y and 25% Ge", "family": "dipole layers between amorphous silica and largely crystalline hafnia", "design": {"dopant": "Y", "codopant": "Ge", "share": 25}, "added_cations_1e14_per_cm2": {"Ge": 1.81, "Y": 5.44}, "method": "Learned potentials made this structure. NEP89 quenched the two films, and PET-MAD relaxed them, and then, with every mass set to 25 u, melted the middle of the stack at 5000 K, held it at 3200 K for 4.5 ps, cooled it to 1400 K in 9 ps and then to 100 K, and relaxed it. r²SCAN at 500 eV (PAW, Γ point, dipole correction) then relaxed it for up to 12 steps, towards 0.12 eV/Å. Atoms tagged 0 stayed where the potentials put them, and those tagged 2 moved as one body. The undoped stacks' and crystalline oxides' values were calculated beforehand in the DFT code, with the same PAW files. A threshold shift is the vacuum step of a blank, which is the same stack with a layer of HfO₂, less this stack's.", "check_against_measurements": "This method missed its check: for six elements, differences between mean shifts were 0.32 V off, where 0.25 was allowed and predicting no change gives 0.44. That supports a large change's direction, and not its size. The other quantities are unchecked. No measured shift was compared for Ge. Measured with Y alone, in other stacks: −0.14 V for 0.1 nm of its oxide, and −0.22 V for 0.7 nm (Zheng et al., IEEE Transactions on Electron Devices, 2022).", "limits": "There is no silicon channel, gate metal or fixed charge, and the layer was put at the interface by hand. The potentials have no explicit long-range electrostatics. PET-MAD's energies favour large dipoles more than r²SCAN's do, so it probably exaggerates differences between layers. The slab's free faces can set its gap. The melt's height is fixed by an assumed volume for each oxide, which the added thickness mostly repeats.", "note": "This is one small glass. Its step scatters from glass to glass by 0.6 to 1.2 V, depending on the layer, so only the mean of many is a prediction. A state's shares are as the DFT code divides it among the atoms, and another division would give other shares.", "zero_of_the_shifts": "The blank only adds HfO₂ to HfO₂, which should shift nothing, yet its vacuum step lies 0.26 ± 0.05 V from that of the stack with no layer, for an unknown cause. So the zero of these shifts is unsure by about that much, and those from the blank were mostly more negative than the measured ones.", "threshold_shift_of_all_cells_V": {"mean": -0.322, "standard_error": 0.075, "cells": 128, "mean_from_the_stack_with_no_layer": -0.057}, "r2SCAN": {"vacuum_step_hafnia_less_silica_eV": 0.815, "slab_gap_eV": 3.118, "highest_filled_state_shares": {"Si": 0.0, "O": 0.94, "Hf": 0.0, "Y": 0.05, "Ge": 0.0}, "lowest_empty_state_shares": {"Si": 0.31, "O": 0.68, "Hf": 0.0, "Y": 0.0, "Ge": 0.0}, "threshold_shift_V": -2.61, "largest_force_left_eV_per_angstrom": 0.087, "dopants": {"Ge": {"effective_coordination_number": 3.97, "oxygen_bond_angstrom": 1.753, "share_of_its_oxygens_on_Si": 0.29, "share_of_its_oxygens_on_Hf": 0.57}, "Y": {"effective_coordination_number": 5.16, "oxygen_bond_angstrom": 2.259, "share_of_its_oxygens_on_Si": 0.25, "share_of_its_oxygens_on_Hf": 0.71}}, "Si_O_Si_bridges": 44, "oxygens_on_one_Si": 7, "O_O_bonds": 0}, "structure_from_the_learned_potentials": {"cell_angstrom": [10.5, 10.5, 29.0], "elements": "Si O O Si O O Si O O O O O O O O O O O Si Si O Si O O O O Si Si O O Si O O Si Si O Si O Si Si O O O O Si Si O O O O O O O Si Si O O O Si Si Si O O Si O O O Si O O O Si O O O O Hf O O O O Hf O O O O Hf O O O O O O Hf O Hf O O Hf O O O O Hf Hf Hf Hf Hf O Hf Hf Hf Hf O Hf Hf Hf O Hf O O O O Hf O Hf O O O O O O O O O O Hf O O Hf O Hf O O O Y O Ge Y Y Y O O O O O Y O O O Y O Ge O O", "tags": "001001101000110110010000100110111011001001111000011011011100100101110101111211211112112222121222212212221121211121221122111221112212122211222112111111111111111111111", "positions_angstrom": [[9.808, 4.388, 6.02], [6.827, 3.411, 7.814], [0.765, 5.609, 13.897], [0.954, 9.727, 6.468], [6.502, 7.398, 5.472], [4.908, 6.695, 9.977], [2.924, 4.476, 9.172], [2.878, 5.903, 8.376], [8.568, 7.491, 9.793], [0.759, 0.532, 5.482], [5.803, 4.938, 6.024], [9.678, 7.114, 7.476], [6.812, 6.723, 12.015], [4.265, 0.93, 11.471], [9.866, 4.404, 7.635], [3.082, 8.347, 9.316], [9.552, 1.315, 11.916], [4.779, 7.23, 7.309], [6.358, 0.833, 6.456], [8.639, 0.192, 11.162], [8.28, 4.0, 5.626], [10.03, 7.358, 5.912], [0.396, 3.266, 5.528], [7.738, 0.859, 7.354], [6.371, 4.64, 10.161], [0.888, 8.255, 5.786], [6.811, 3.658, 6.218], [9.685, 7.803, 10.941], [2.161, 9.974, 11.222], [4.859, 0.7, 7.172], [0.074, 3.385, 8.621], [2.703, 7.645, 12.008], [5.893, 2.599, 12.539], [3.263, 0.778, 7.606], [5.845, 3.506, 9.119], [2.723, 4.69, 10.715], [3.914, 7.117, 8.652], [10.159, 9.804, 7.49], [5.806, 1.502, 11.377], [6.037, 6.415, 6.667], [4.265, 3.652, 8.633], [10.45, 3.842, 12.32], [5.993, 2.09, 9.878], [1.619, 3.624, 8.617], [5.767, 5.837, 11.107], [0.844, 1.93, 6.332], [7.196, 6.24, 7.826], [6.655, 10.052, 5.475], [10.175, 5.834, 5.346], [1.607, 1.966, 11.262], [9.853, 6.475, 11.845], [2.39, 1.992, 6.896], [0.648, 8.062, 10.282], [2.784, 0.904, 10.794], [7.415, 8.677, 5.869], [9.146, 9.21, 11.582], [9.938, 2.964, 9.984], [3.031, 0.982, 9.19], [9.21, 0.554, 8.001], [8.287, 7.394, 8.244], [0.065, 2.492, 11.461], [6.299, 2.237, 5.611], [8.869, 8.301, 5.225], [2.179, 8.423, 10.7], [10.222, 1.77, 7.532], [8.513, 5.182, 13.679], [7.057, 0.43, 11.504], [5.015, 3.697, 13.399], [7.6, 8.695, 7.511], [8.989, 0.406, 9.567], [2.43, 9.941, 7.136], [9.975, 5.287, 12.988], [8.389, 3.06, 16.605], [5.281, 7.545, 18.097], [6.181, 5.549, 20.182], [6.25, 8.944, 23.764], [1.548, 6.325, 15.921], [0.604, 8.174, 18.785], [2.751, 8.946, 23.766], [9.56, 2.661, 19.542], [0.964, 0.084, 18.103], [9.539, 9.474, 18.389], [10.02, 6.564, 16.225], [4.496, 6.541, 21.762], [2.147, 4.426, 15.928], [1.269, 5.502, 17.931], [4.494, 2.543, 23.338], [9.748, 6.505, 23.723], [0.998, 9.266, 21.953], [2.748, 3.692, 23.775], [3.777, 2.403, 16.744], [6.246, 1.25, 23.709], [0.001, 1.702, 14.88], [2.748, 10.381, 22.232], [0.99, 1.295, 21.753], [6.25, 10.381, 22.236], [4.494, 1.29, 21.752], [8.527, 7.934, 14.009], [9.749, 10.385, 22.239], [9.75, 8.948, 23.771], [9.798, 5.573, 19.984], [4.499, 9.264, 21.947], [7.998, 1.294, 21.757], [4.5, 7.797, 23.342], [0.903, 1.57, 19.478], [7.844, 1.51, 19.598], [0.996, 2.543, 23.343], [2.76, 3.843, 17.905], [6.243, 3.692, 23.766], [1.189, 6.502, 19.672], [7.935, 6.344, 19.541], [4.746, 7.27, 16.199], [8.001, 7.797, 23.343], [4.147, 10.414, 17.965], [6.246, 5.132, 22.242], [2.747, 5.132, 22.248], [4.48, 6.328, 19.444], [8.23, 8.149, 18.955], [0.999, 7.799, 23.348], [9.746, 1.253, 23.713], [4.696, 9.073, 15.405], [2.731, 10.493, 20.124], [2.775, 5.164, 20.032], [9.748, 5.135, 22.249], [8.001, 6.543, 21.761], [2.466, 9.212, 18.481], [8.317, 0.559, 17.957], [6.26, 0.189, 20.177], [7.999, 4.017, 21.956], [8.002, 9.266, 21.95], [2.933, 7.703, 19.733], [2.748, 6.504, 23.719], [3.087, 0.508, 14.708], [2.744, 1.25, 23.704], [0.997, 4.019, 21.961], [6.251, 6.502, 23.713], [4.586, 0.58, 16.083], [9.723, 0.106, 20.118], [4.494, 4.014, 21.951], [7.996, 2.546, 23.343], [9.746, 3.694, 23.775], [4.536, 1.178, 19.578], [0.989, 2.776, 17.81], [0.994, 6.546, 21.765], [7.741, 5.182, 18.005], [2.816, 8.902, 14.069], [3.28, 6.719, 14.659], [9.726, 8.032, 15.3], [1.945, 2.391, 15.07], [2.706, 5.461, 12.757], [8.653, 1.134, 15.774], [4.404, 5.106, 17.754], [2.908, 2.468, 19.466], [6.098, 2.407, 18.897], [6.34, 1.323, 15.788], [2.718, 7.796, 16.909], [9.717, 4.187, 17.801], [6.281, 6.671, 15.028], [5.714, 4.016, 14.767], [4.953, 5.075, 12.335], [6.297, 3.591, 16.832], [9.314, 9.393, 16.293], [7.408, 6.586, 13.735], [0.888, 8.249, 14.73], [3.412, 3.43, 13.484]]}, "structure_after_r2SCAN": {"cell_angstrom": [10.5, 10.5, 29.0], "elements": "Si O O Si O O Si O O O O O O O O O O O Si Si O Si O O O O Si Si O O Si O O Si Si O Si O Si Si O O O O Si Si O O O O O O O Si Si O O O Si Si Si O O Si O O O Si O O O Si O O O O Hf O O O O Hf O O O O Hf O O O O O O Hf O Hf O O Hf O O O O Hf Hf Hf Hf Hf O Hf Hf Hf Hf O Hf Hf Hf O Hf O O O O Hf O Hf O O O O O O O O O O Hf O O Hf O Hf O O O Y O Ge Y Y Y O O O O O Y O O O Y O Ge O O", "tags": "001001101000110110010000100110111011001001111000011011011100100101110101111211211112112222121222212212221121211121221122111221112212122211222112111111111111111111111", "positions_angstrom": [[9.808, 4.388, 6.02], [6.827, 3.411, 7.814], [0.751, 5.766, 13.694], [0.954, 9.727, 6.468], [6.502, 7.398, 5.472], [4.933, 6.702, 9.91], [2.907, 4.464, 9.15], [2.878, 5.903, 8.376], [8.529, 7.58, 9.775], [0.759, 0.532, 5.482], [5.803, 4.938, 6.024], [9.678, 7.114, 7.476], [6.803, 6.715, 11.897], [4.276, 0.899, 11.436], [9.866, 4.404, 7.635], [3.094, 8.376, 9.237], [9.41, 1.351, 11.89], [4.779, 7.23, 7.309], [6.358, 0.833, 6.456], [8.61, 0.174, 11.124], [8.28, 4.0, 5.626], [10.03, 7.358, 5.912], [0.396, 3.266, 5.528], [7.738, 0.859, 7.354], [6.419, 4.629, 10.078], [0.888, 8.255, 5.786], [6.811, 3.658, 6.218], [9.709, 7.845, 10.865], [2.233, 9.907, 11.235], [4.859, 0.7, 7.172], [0.076, 3.399, 8.646], [2.697, 7.513, 11.821], [6.004, 2.585, 12.369], [3.263, 0.778, 7.606], [5.838, 3.481, 9.101], [2.665, 4.615, 10.682], [3.914, 7.117, 8.652], [10.159, 9.804, 7.49], [5.816, 1.438, 11.282], [6.037, 6.415, 6.667], [4.265, 3.652, 8.633], [10.515, 3.896, 12.208], [5.979, 2.028, 9.784], [1.616, 3.631, 8.539], [5.786, 5.824, 11.001], [0.844, 1.93, 6.332], [7.196, 6.24, 7.826], [6.655, 10.052, 5.475], [10.175, 5.834, 5.346], [1.57, 1.866, 11.278], [9.862, 6.442, 11.619], [2.39, 1.992, 6.896], [0.637, 8.131, 10.142], [2.78, 0.868, 10.798], [7.415, 8.677, 5.869], [9.224, 9.245, 11.543], [9.985, 2.905, 9.994], [3.009, 0.967, 9.188], [9.21, 0.554, 8.001], [8.287, 7.394, 8.244], [0.054, 2.447, 11.542], [6.299, 2.237, 5.611], [8.869, 8.301, 5.225], [2.174, 8.387, 10.606], [10.222, 1.77, 7.532], [8.545, 5.168, 13.498], [7.011, 0.314, 11.406], [5.094, 3.679, 13.185], [7.6, 8.695, 7.511], [8.985, 0.39, 9.548], [2.43, 9.941, 7.136], [9.998, 5.326, 12.813], [8.474, 3.22, 16.186], [5.39, 7.844, 17.769], [6.228, 5.735, 19.652], [6.3, 9.147, 23.231], [1.614, 6.508, 15.575], [0.665, 8.392, 18.25], [2.802, 9.15, 23.233], [9.681, 2.855, 19.005], [1.042, 0.318, 17.546], [9.597, 9.688, 17.862], [10.07, 6.77, 15.931], [4.546, 6.744, 21.229], [2.289, 4.607, 15.443], [1.353, 5.668, 17.474], [4.545, 2.746, 22.805], [9.798, 6.708, 23.19], [1.048, 9.469, 21.42], [2.798, 3.895, 23.243], [4.044, 2.607, 16.506], [6.296, 1.453, 23.176], [0.046, 1.934, 14.262], [2.799, 10.584, 21.7], [1.04, 1.498, 21.22], [6.3, 10.584, 21.703], [4.544, 1.494, 21.22], [8.567, 7.926, 13.682], [9.8, 10.588, 21.706], [9.8, 9.152, 23.238], [9.844, 5.796, 19.446], [4.549, 9.467, 21.414], [8.049, 1.497, 21.224], [4.55, 8.0, 22.81], [0.999, 1.765, 18.969], [7.933, 1.705, 19.094], [1.046, 2.746, 22.81], [2.897, 4.089, 17.493], [6.293, 3.895, 23.233], [1.227, 6.744, 19.175], [7.976, 6.566, 19.032], [4.828, 7.41, 15.912], [8.051, 8.0, 22.81], [4.249, 10.581, 17.532], [6.296, 5.335, 21.709], [2.797, 5.336, 21.716], [4.53, 6.615, 19.037], [8.318, 8.354, 18.428], [1.049, 8.002, 22.815], [9.796, 1.456, 23.181], [4.842, 9.212, 15.01], [2.746, 10.754, 19.598], [2.843, 5.393, 19.507], [9.798, 5.338, 21.716], [8.052, 6.746, 21.228], [2.519, 9.448, 18.005], [8.36, 0.755, 17.439], [6.311, 0.414, 19.638], [8.049, 4.22, 21.423], [8.052, 9.469, 21.418], [2.946, 7.95, 19.281], [2.799, 6.707, 23.186], [3.093, 0.606, 14.492], [2.794, 1.453, 23.171], [1.048, 4.222, 21.428], [6.302, 6.704, 23.181], [4.726, 0.702, 15.664], [9.794, 0.308, 19.581], [4.544, 4.217, 21.418], [8.046, 2.749, 22.81], [9.796, 3.897, 23.242], [4.616, 1.438, 19.05], [1.147, 2.965, 17.219], [1.044, 6.749, 21.232], [7.81, 5.369, 17.518], [2.914, 9.01, 13.777], [3.392, 6.845, 14.36], [9.787, 8.174, 14.916], [1.919, 2.432, 14.955], [2.738, 5.38, 12.743], [8.686, 1.347, 15.254], [4.416, 5.501, 17.222], [2.94, 2.722, 19.039], [6.21, 2.673, 18.475], [6.444, 1.443, 15.22], [2.79, 8.053, 16.462], [9.799, 4.396, 17.342], [6.418, 6.729, 14.916], [5.866, 4.203, 14.436], [4.931, 5.024, 12.129], [6.41, 3.838, 16.481], [9.383, 9.622, 15.771], [7.453, 6.565, 13.573], [0.942, 8.365, 14.332], [3.53, 3.318, 13.324]]}, "run_times": ["melt and quench of 2 cells with the learned potential PET-MAD, 64 runs (165 atoms): 2,286 to 6,324 s each on 4 vCPUs (AMD EPYC, Intel Xeon).", "r²SCAN relaxation, 128 runs (165 atoms): 93 to 1,275 s each on 16 vCPUs (AMD EPYC, Intel Xeon).", "HSE06 single point, 4 runs (165 atoms): 415 to 929 s each on 16 vCPUs (AMD EPYC, Intel Xeon)."]}